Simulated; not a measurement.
{"title": "On bare amorphous Al₂O₃, one Al atom takes 3 CF₃COO", "sort": "removal by an acid", "process": "A model of a step in thermal atomic layer etching. Materials and reagents are varied systematically, so this pair needn't be a known or workable etch.", "surface": "bare amorphous Al₂O₃. The reacting atom is one of the top Al atoms, chosen for its low coordination. It starts with 3 O as neighbours.", "notation": "Each energy is that of its equation's right side less the left, so it's negative where energy is released. What isn't in square brackets is a gas.", "series": [{"series": "On oxides, a metal atom takes 3 CF₃COO", "what_changes": "the surface", "here": "bare amorphous Al₂O₃"}, {"series": "On bare amorphous Al₂O₃, one Al atom takes 3 of an anionic ligand", "what_changes": "the ligand", "here": "CF₃COO"}, {"series": "On bare amorphous Al₂O₃, one Al atom takes one CF₃COO after another", "what_changes": "their number", "here": 3}, {"series": "On oxides, a metal atom takes as many CF₃COO as its valence", "what_changes": "the surface", "here": "bare amorphous Al₂O₃"}], "method": {"slab": "The slab was cut from a glass that the learned potential PET-MAD-S 1.6 quenched from the melt, and that r²SCAN+rVV10 relaxed to zero stress. Its lower part is held, and carries three split water molecules. That potential placed the water, and annealed the slab, and r²SCAN+rVV10 then chose among several forms. For this record DFT relaxed all but the 52 held atoms of the slab's 99 (Al₃₆H₆O₅₇), in a periodic cell of 10.36 by 10.70 Å at 90° (1.11 nm²) that is 30 Å high.", "dft": "Plane-wave PAW DFT in our DFT code, with a cutoff of 570 eV (around which the plane waves fade out), the Γ point alone, Gaussian smearing of 0.02 eV and a dipole correction. Each gas is one molecule in a box, at the same cutoff. Structures were converged on r²SCAN+rVV10's own forces, to 0.03 eV/Å unless a doubt says otherwise, by our optimiser, in which a learned potential only chooses the next point. Each energy is then a single point with a search for lower electronic states, magnetic ones included. The values in HSE06-D3(BJ), rev-vdW-DF2, RPBE and ωB97M-V are such single points on r²SCAN+rVV10's structures, and not those methods' own minima or saddles. RPBE has no dispersion term, so can put a state that dispersion binds, as it does a large adsorbed molecule, far too high.", "search": "Each changed surface was searched with the potential PET-MAD-S 1.6, learned from r²SCAN without spin, with D3(BJ) added, in 624 to 768 relaxations from random starts, short hot dynamics, ligands placed anew, hops of anions and hops of protons. Only forms in which every ligand is whole and bonded to the reacting atom, and no other metal atom has moved by over 1.6 Å, were counted. Those counts include a deeper search, from new starts and with more moves of anions, for the surface with 2 CF₃COO on its Al atom and 2 H on its O atoms, the surface with 3 CF₃COO on its Al atom and 3 H on its O atoms and the surface without its Al atom and with 3 H in its place. The vacancy was also searched without the limit on moves, which gained 0.1 eV at most. Molecules' shapes and spins were searched with the learned potential OrbMol-v2. DFT relaxed the lowest one or few of each, and its own lowest is given. A lower form may exist."}, "known_errors": ["This sort missed our check against whether acetylacetone etches oxide powders continuously, a little or not at all, which tests only an order. Over 9 cases, the energy of an atom's whole removal from one flat face in r²SCAN+rVV10 put 7 of 20 like pairs (35%) in the measured order, where the mark was 75% and chance gives 50%. So these energies alone don't tell which oxides an acid etches. No other acid was tested. Split afterwards, 4 of 6 pairs of one valence were right, but only 3 of the other 14. The likely reason is that these energies lack the entropy of the gas that is used up, and so favour a metal that takes more ligands.", "A search with twice the effort and another seed led DFT to a form of one of the changed surfaces over 0.1 eV lower in 11 of 46 repeated cases (by up to 1.33 eV). Those repeats were made without any deeper search. On halides, slabs with 1.5 to 2.1 times the atoms changed 12 cases' energies by 0.076 eV on average (2.1% of their mean size), and by at most 0.22. VASP, on the same structures and where it found the same total moments, changed 26 cases' energies by 0.035 eV on average (1.3% of their mean size), and by at most 0.18. A finer k-mesh changed 24 cases' energies by 0.007 eV on average (0.2% of their mean size), and by at most 0.08.", "With two or more ligands on the atom, one search alone can miss a far lower form. ", "Molecules and crystals passed our check of the changes between like cases, against measured or tabulated enthalpies, which include the vibrations that these energies lack. r²SCAN+rVV10's mean errors, with their shares of the enthalpies' mean size, were 0.17 eV (5%) for 19 sublimations of halides, 0.10 eV (9%) for 13 gaseous dimers and adducts, 0.31 eV (33%) for 9 gas reactions that each exchange two to four F for Cl (half of it from InF₃ alone) and 0.33 eV (35%) for 4 reactions that form gaseous acetylacetonates. In the first two groups its values mostly lie above the enthalpies. On r²SCAN+rVV10's structures the four shares were 4, 8, 50 and 52% in HSE06-D3(BJ); 11, 10, 39 and 46% in rev-vdW-DF2; 43, 42, 41 and 53% in RPBE; 4, 5, 35 and 24% in ωB97M-V.", "Energies are electronic ones, extrapolated to no smearing, with no zero-point, thermal or entropy terms and no spin–orbit coupling. They hold for this slab and coverage, and the slab's size wasn't varied for this case.", "These are differences between minima. No barrier was calculated, nor any decomposition of the ligands, and each gas is the one written molecule, though some would condense or form larger ones."], "doubts": ["This is one patch of 1.1 nm² of one glass, whose sites differ from each other and from other patches'.", "Some of these results are doubtful; see the notes after them."], "values": [{"quantity": "energy to take up the last ligand from its acid", "definition": "[the surface with 2 CF₃COO on its Al atom and 2 H on its O atoms] + CF₃COOH → [the surface with 3 CF₃COO on its Al atom and 3 H on its O atoms]", "eV": {"r²SCAN+rVV10": -1.92, "HSE06-D3(BJ)": -1.73, "rev-vdW-DF2": -1.51, "RPBE": -0.38, "ωB97M-V": -1.87}, "agreement": "The 4 methods with dispersion agree on the sign, and span 0.41 eV, or 21% of r²SCAN+rVV10's value. RPBE, without dispersion, has the same sign as r²SCAN+rVV10."}, {"quantity": "energy for the atom to leave with its ligands", "definition": "[the surface with 3 CF₃COO on its Al atom and 3 H on its O atoms] → [the surface without its Al atom and with 3 H in its place] + Al(CF₃COO)₃", "eV": {"r²SCAN+rVV10": 5.12, "HSE06-D3(BJ)": 4.91, "rev-vdW-DF2": 4.52, "RPBE": 2.35, "ωB97M-V": 5.21}, "agreement": "The 4 methods with dispersion agree on the sign, and span 0.69 eV, or 13% of r²SCAN+rVV10's value. RPBE, without dispersion, has the same sign as r²SCAN+rVV10."}, {"quantity": "energy of the whole removal from this site", "definition": "[the starting surface] + 3 CF₃COOH → [the surface without its Al atom and with 3 H in its place] + Al(CF₃COO)₃", "eV": {"r²SCAN+rVV10": -2.82, "HSE06-D3(BJ)": -2.5, "rev-vdW-DF2": -2.48, "RPBE": -1.94, "ωB97M-V": -2.63}, "agreement": "The 4 methods with dispersion agree on the sign, and span 0.34 eV, or 12% of r²SCAN+rVV10's value. RPBE, without dispersion, has the same sign as r²SCAN+rVV10."}], "notes": ["With 2 CF₃COO, 1 proton lies under the surface, and no way there was calculated. So that state's energy isn't that of binding on top.", "With 2 CF₃COO, 1 of the surface's own O has changed site. That state's energy includes this, on which the methods can differ much.", "With 3 CF₃COO, 1 proton lies under the surface, and no way there was calculated. So that state's energy isn't that of binding on top.", "With 3 CF₃COO, 1 of the surface's own O has changed site. That state's energy includes this, on which the methods can differ much.", "Around the vacancy, 1 of the surface's own O has changed site. That state's energy includes this, on which the methods can differ much."], "states": {"about": "All of these are r²SCAN+rVV10's, unless a key names another method. An atom's number is its place in the cell, and a bonded neighbour is any atom within about 1.3 times the sum of the covalent radii. A slab's gap and edges are those of the whole thin slab at its k-points, surface states and underside included, so they aren't the material's own. Where a molecule has no bound empty level, its LUMO is a state of its box. The dipole is the whole cell's, and is positive where its positive end is on top. Numbers differ from state to state. Positions are those of the reacting atom, its ligands and their bonded neighbours, or of the atoms around a vacancy, with the vacuum along +z.", "each": [{"state": "the starting surface", "formula": "Al₃₆H₆O₅₇", "bonded_neighbours_Å": {"Al88": "O71 1.67, O82 1.67, O61 1.76"}, "bonds_that_tie_it_to_the_surface_Å": {"Al88": [1.67, 1.67, 1.76]}, "bader_charges_e": {"Al88": 2.54}, "gap_eV": {"r²SCAN+rVV10": 4.33, "HSE06-D3(BJ)": 5.39}, "band_edges_from_the_vacuum_eV": {"r²SCAN+rVV10": {"highest_filled": -7.2, "lowest_empty": -2.87}, "HSE06-D3(BJ)": {"highest_filled": -8.03, "lowest_empty": -2.64}}, "dipole_e_Å": -0.65, "positions_Å": "O61 0.70 5.59 14.79; O71 -1.60 6.80 16.09; O82 1.18 8.15 15.52; Al88 -0.02 6.99 15.59"}, {"state": "the surface with 2 CF₃COO on its Al atom and 2 H on its O atoms", "formula": "Al₃₆C₄H₈O₆₁F₆", "other_starts_relaxed_by_dft_lie_higher_by_eV": [1.36, 1.41, 1.43, 1.55], "bonded_neighbours_Å": {"Al88": "O82 1.76, O61 1.82, O115 1.83, O90 1.88, O106 1.90", "H107": "O61 0.96", "H108": "O69 0.96"}, "bonds_that_tie_it_to_the_surface_Å": {"Al88": [1.76, 1.82, 1.88]}, "ligands'_bonds_to_metal_atoms_Å": ["CF₃COO: O100–Al73 1.82, O106–Al88 1.90", "CF₃COO: O109–Al75 1.87, O115–Al88 1.83"], "rise_from_its_starting_place_Å": 0.73, "bader_charges_e": {"Al88": 2.6, "O100": -1.38, "O106": -1.33, "O109": -1.33, "O115": -1.35, "sum over the ligands": -1.8}, "gap_eV": {"r²SCAN+rVV10": 3.55, "HSE06-D3(BJ)": 4.87}, "dipole_e_Å": -0.17}, {"state": "the surface with 3 CF₃COO on its Al atom and 3 H on its O atoms", "formula": "Al₃₆C₆H₉O₆₃F₉", "other_starts_relaxed_by_dft_lie_higher_by_eV": [0.37, 0.48, 1.58, 1.63, 1.64, 1.64], "bonded_neighbours_Å": {"Al88": "O61 1.86, O82 1.87, O115 1.88, O106 1.90, O116 1.91, O90 1.92", "H107": "O61 0.96", "H108": "O69 0.96", "H123": "O71 0.96"}, "bonds_that_tie_it_to_the_surface_Å": {"Al88": [1.86, 1.87, 1.92]}, "ligands'_bonds_to_metal_atoms_Å": ["CF₃COO: O100–Al73 1.80, O106–Al88 1.90", "CF₃COO: O109–Al75 1.88, O115–Al88 1.88", "CF₃COO: O116–Al88 1.91, O122–Al89 1.98"], "rise_from_its_starting_place_Å": 0.86, "bader_charges_e": {"Al88": 2.61, "O100": -1.39, "O106": -1.3, "O109": -1.35, "O115": -1.32, "O116": -1.32, "O122": -1.3, "sum over the ligands": -2.69}, "gap_eV": {"r²SCAN+rVV10": 4.2, "HSE06-D3(BJ)": 5.55}, "band_edges_from_the_vacuum_eV": {"r²SCAN+rVV10": {"highest_filled": -7.36, "lowest_empty": -3.16}, "HSE06-D3(BJ)": {"highest_filled": -8.23, "lowest_empty": -2.68}}, "dipole_e_Å": -0.7, "positions_Å": "O61 -1.35 6.89 15.92; O69 4.39 3.26 12.50; O71 -2.94 2.25 16.09; Al73 2.98 8.31 14.70; Al75 -1.20 2.54 15.43; O82 0.76 5.56 14.84; Al88 -0.17 5.55 16.45; Al89 -2.66 5.72 15.22; O90 -1.37 4.38 15.54; O100 1.52 8.19 15.75; C101 1.28 7.92 16.96; C102 1.46 9.08 17.96; F103 1.15 8.72 19.20; F104 2.72 9.52 17.94; F105 0.64 10.07 17.58; O106 0.86 6.84 17.40; H107 -0.99 7.48 15.25; H108 4.63 2.61 11.83; O109 -0.10 2.30 16.93; C110 0.89 3.02 17.23; C111 2.15 2.26 17.72; F112 3.15 3.08 18.01; F113 1.87 1.53 18.80; F114 2.55 1.43 16.74; O115 1.01 4.25 17.14; O116 -1.20 5.30 18.04; C117 -2.45 5.30 18.04; C118 -3.13 4.76 19.32; F119 -4.29 5.37 19.57; F120 -2.36 4.84 20.39; F121 -3.39 3.44 19.09; O122 -3.23 5.58 17.11; H123 -3.16 2.39 17.02"}, {"state": "CF₃COOH", "formula": "C₂HO₂F₃", "bonded_neighbours_Å": {"H1": "O2 0.97"}, "bader_charges_e": {"H1": 0.61, "O8": -1.18}}, {"state": "the surface without its Al atom and with 3 H in its place", "formula": "Al₃₅H₉O₅₇", "other_starts_relaxed_by_dft_lie_higher_by_eV": [0.63, 0.64, 0.72, 0.78, 0.79], "bonded_neighbours_Å": {"H99": "O71 0.96", "H100": "O82 1.01", "H101": "O61 0.96", "O61": "H101 0.96, Al73 1.76", "O82": "H100 1.01, Al80 1.75, Al54 1.78", "Al54": "O79 1.78, O82 1.78, O56 1.88, O42 1.93, O89 1.96", "Al80": "O69 1.67, O82 1.75, O46 1.79, O76 1.82", "Al73": "O85 1.70, O61 1.76, O57 1.81, O76 1.83", "Al88": "O89 1.73, O56 1.75, O81 1.78, O78 1.82", "Al75": "O89 1.80, O71 1.81, O77 1.82, O79 1.85, O67 1.91", "Al63": "O48 1.81, O79 1.82, O66 1.86, O52 1.86, O77 1.94"}, "gap_eV": {"r²SCAN+rVV10": 4.41, "HSE06-D3(BJ)": 5.43}, "dipole_e_Å": -0.17, "positions_Å": "Al54 9.90 4.70 13.91; O61 11.55 8.04 15.50; Al63 10.73 1.31 13.69; O71 7.02 2.21 15.61; Al73 13.11 8.31 14.74; Al75 8.63 2.67 14.93; Al80 12.75 5.33 14.39; O82 11.09 5.69 14.79; Al88 7.49 5.47 14.79; H99 6.67 2.26 16.50; H100 10.97 6.64 15.09; H101 11.05 8.84 15.70"}, {"state": "Al(CF₃COO)₃", "formula": "AlC₆O₆F₉", "bonded_neighbours_Å": {"Al1": "O22 1.92, O8 1.92, O15 1.92, O9 1.93, O2 1.93, O16 1.93, C10 2.23, C3 2.23, C17 2.23"}, "bader_charges_e": {"Al1": 2.58, "O2": -1.29, "O8": -1.29, "O9": -1.29, "O15": -1.29, "O16": -1.29, "O22": -1.3}, "homo_lumo_gap_eV": {"r²SCAN+rVV10": 6.26, "HSE06-D3(BJ)": 7.69}, "positions_Å": "Al1 10.25 10.44 8.93; O2 10.76 9.58 7.29; C3 11.13 8.61 8.01; C4 11.71 7.33 7.39; F5 10.82 6.34 7.52; F6 11.98 7.50 6.10; F7 12.83 6.98 8.02; O8 11.00 8.70 9.26; O9 8.40 9.91 8.96; C10 8.40 10.28 10.17; C11 7.15 10.16 11.04; F12 7.32 9.14 11.90; F13 6.07 9.92 10.30; F14 6.96 11.28 11.74; O15 9.47 10.75 10.66; O16 10.02 12.22 8.24; C17 11.21 12.42 8.60; C18 11.90 13.78 8.37; F19 12.35 14.25 9.54; F20 11.07 14.66 7.84; F21 12.94 13.61 7.55; O22 11.85 11.48 9.15"}]}, "notes_on_the_results": {"doubts": ["In the surface with 3 CF₃COO on its Al atom and 3 H on its O atoms the ligands come within 2.7 Å of their periodic images, so its energy is that of a crowded layer."]}, "run_times": ["r²SCAN+rVV10 relaxation in our DFT code, with the learned potential PET-MAD choosing the steps, 25 runs (99 to 123 atoms): 27 to 398 s each on 16 vCPUs (AMD EPYC, AMD EPYC 9755, Intel Xeon, Intel Xeon 6975P-C).", "r²SCAN+rVV10 single point in our DFT code, with a search for lower electronic states, 25 runs (99 to 123 atoms): 37 to 323 s each on 16 vCPUs (AMD EPYC, Intel Xeon).", "search for low forms with the learned potential PET-MAD and D3(BJ), 9 runs (101 to 123 atoms): 1,604 to 6,470 s each on 16 vCPUs (AMD EPYC, Intel Xeon).", "search for low forms with the learned potential PET-MAD and D3(BJ), 2 runs (99 atoms): 2,168 to 2,262 s each on 32 vCPUs (AMD EPYC).", "rev-vdW-DF2 single point in our DFT code, with a search for lower electronic states, 5 runs (99 to 123 atoms): 28 to 135 s each on 16 vCPUs (AMD EPYC, Intel Xeon).", "RPBE single point in our DFT code, with a search for lower electronic states, 5 runs (99 to 123 atoms): 28 to 96 s each on 16 vCPUs (AMD EPYC, AMD EPYC 9755, Intel Xeon).", "HSE06-D3(BJ) single point in our DFT code, with a search for lower electronic states (99 atoms): 18 s on one H200.", "ωB97M-V single point in our DFT code, with a search for lower electronic states (99 atoms): 24 s on one H200.", "HSE06-D3(BJ) single point in our DFT code, with a search for lower electronic states, 4 runs (101 to 123 atoms): 112 to 508 s each on 16 vCPUs (AMD EPYC, Intel Xeon).", "ωB97M-V single point in our DFT code, with a search for lower electronic states, 4 runs (101 to 123 atoms): 477 to 789 s each on 16 vCPUs (AMD EPYC, Intel Xeon).", "search for a molecule's low forms with the learned potential OrbMol-v2, 2 runs (8 to 22 atoms): 22 to 87 s each on 8 vCPUs (AMD EPYC).", "r²SCAN+rVV10 relaxation of a molecule in our DFT code, with the learned potential OrbMol-v2 choosing the steps, 2 runs (8 to 22 atoms): 20 to 95 s each on 16 vCPUs (AMD EPYC, Intel Xeon).", "r²SCAN+rVV10 single point of a molecule in our DFT code, with a search for lower electronic states (8 atoms): 38 s on 8 vCPUs (AMD EPYC).", "rev-vdW-DF2 single point of a molecule in our DFT code, with a search for lower electronic states (8 atoms): 27 s on 8 vCPUs (AMD EPYC).", "RPBE single point of a molecule in our DFT code, with a search for lower electronic states (8 atoms): 14 s on 8 vCPUs (AMD EPYC).", "HSE06-D3(BJ) single point of a molecule in our DFT code, with a search for lower electronic states (8 atoms): 15 s on one H200.", "ωB97M-V single point of a molecule in our DFT code, with a search for lower electronic states (8 atoms): 19 s on one H200.", "r²SCAN+rVV10 single point of a molecule in our DFT code, with a search for lower electronic states (22 atoms): 94 s on 16 vCPUs (Intel Xeon).", "rev-vdW-DF2 single point of a molecule in our DFT code, with a search for lower electronic states (22 atoms): 60 s on 16 vCPUs (Intel Xeon).", "RPBE single point of a molecule in our DFT code, with a search for lower electronic states (22 atoms): 61 s on 16 vCPUs (Intel Xeon).", "HSE06-D3(BJ) single point of a molecule in our DFT code, with a search for lower electronic states (22 atoms): 103 s on 16 vCPUs (AMD EPYC).", "ωB97M-V single point of a molecule in our DFT code, with a search for lower electronic states (22 atoms): 303 s on 16 vCPUs (Intel Xeon)."]}